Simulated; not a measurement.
{"formula": "Tc(SeO3)2", "space_group": "P2_1/c", "property": "relaxed structure and formation energy", "method": {"name": "r²SCAN", "program": "dft", "known_error": "On oxides and halides in our tests, it missed measured formation enthalpies by 0.07 eV per atom and volumes by 1% on average. Its competing phases and elements may have used any of our builds. Put on one zero, their energies agreed within 0.13 meV per atom in nine of ten, but about one magnetic run in fifty ended in another state."}, "notes": ["A learned potential took the relaxation's first steps, and DFT finished it. No distortion of lower symmetry was looked for, except any that an order of spins or orbitals brings, so the crystal may be unstable against one.", "The hull is built from a list of measured and predicted phases of these elements, in the same method. Most of those were relaxed by a learned potential and then loosely by DFT, which in a few left the potential's cell as it was.", "In our tests the cohesive energies of 22 transition metals missed by 0.4 eV per atom on average, and a compound carries its elements' errors in proportion.", "The density takes Tc's mass number as 98.", "A label such as O1 counts that element's sites, in the structure's order.", "The formation energy is relative to hcp Tc, trigonal Se and O₂ molecules.", "Our list of phases has no other structure of this formula, so none was compared.", "Technetium has no stable isotope, so this crystal is radioactive.", "Its gap is called direct or indirect in the zone of the magnetic cell, which is twice as large as the crystal's primitive cell and folds its bands.", "r²SCAN can choose the wrong magnetic order, or give one to a crystal that really has none."], "caution": "Some of these results are doubtful; see the notes after them.", "structure": {"cell": {"a": 5.265, "b": 7.145, "c": 9.184, "beta": 124.1}, "sites": [["Tc", "2a", 0, 0, 0], ["Se", "4e", 0.3115, 0.1748, 0.7991], ["O", "4e", 0.1979, 0.0968, 0.2452], ["O", "4e", 0.303, 0.7123, 0.5928], ["O", "4e", 0.2874, 0.1612, 0.9786]], "relaxed_in": "r²SCAN", "before_relaxation": {"source": "a guess, made by putting other elements into another crystal's structure, and relaxing or resizing it with learned potentials", "space_group": "P2_1/c", "cell": {"a": 5.258, "b": 6.966, "c": 9.198, "beta": 124.32}, "sites": [["Tc", "2a", 0, 0, 0], ["Se", "4e", 0.3102, 0.1729, 0.8023], ["O", "4e", 0.183, 0.0958, 0.2449], ["O", "4e", 0.2973, 0.7117, 0.5928], ["O", "4e", 0.3012, 0.1602, 0.9866]]}}, "values": {"formation_energy_eV_per_atom": -1.07, "energy_above_hull_meV_per_atom": 0, "cohesive_energy_eV_per_atom": 4.22, "band_gap_eV": 1.72, "gap_is_direct": false, "least_direct_gap_eV": 1.73, "density_g_per_cm3": 4.08, "volume_Å3_per_atom": 15.89, "magnetic_order": "antiferromagnetic", "kind_of_order_is_decided_in_this_method": true, "net_moment_μB_per_formula_unit": 0.0, "dimensions_of_bonding": 3, "is_polar": false, "nearest_neighbours_Å": {"Se–O": 1.71, "Tc–O": 2.0}, "neighbours": {"Tc": "6 O (4 at 2.00 and 2 at 2.01 Å) [TcO₆ octahedron]", "Se": "3 O (2 at 1.71 and 1 at 1.73 Å) [SeO₃ trigonal pyramid]", "O1": "1 Se at 1.71 Å and 1 Tc at 2.00 Å (Se–O–Tc 122°)", "O2": "1 Se at 1.71 Å and 1 Tc at 2.01 Å (Se–O–Tc 122°)", "O3": "1 Se at 1.73 Å and 1 Tc at 2.00 Å (Se–O–Tc 126°)"}, "lowest_mixture_of_other_formulas": [{"formula": "SeO2", "space_group": "P4_2/mbc", "share_of_atoms": 0.667, "formation_energy_eV_per_atom": -0.705, "structure_is_from": "the Materials Project"}, {"formula": "TcO2", "space_group": "P2_1/c", "share_of_atoms": 0.333, "formation_energy_eV_per_atom": -1.667, "structure_is_from": "the Materials Project"}], "energy_above_that_mixture_meV_per_atom": -45}, "notes_on_the_results": {"notes": ["Through its 6 O, Tc shares corners with 6 Se. Through its 3 O, Se shares corners with 3 Tc.", "The relaxed crystal is itself among the listed phases, one built by analogy with a form of MnSe₂O₆.", "Without a U, the gap in r²SCAN of a compound with moments on an open d shell can be several times too narrow."]}, "run_times": {"relaxation_and_ground_state": ["The learned potential PET-MAD, first guess at the structure, which DFT may not use (18 atoms): 9 s on 4 vCPUs (Intel Xeon).", "r²SCAN single point, 6 runs (18 atoms): from 12 s (24 k-points, light settings) to 27 s (24 k-points, spin-polarised, light settings) on 4 vCPUs (Intel Xeon), summing to 2.2 min.", "r²SCAN single point, 9 runs (spin-polarised): from 11 s (36 atoms, 12 k-points, light settings) to 48 s (18 atoms, 144 k-points) on 16 vCPUs (Intel Xeon), summing to 3.2 min.", "r²SCAN relaxation, 3 runs (spin-polarised): from 9 s (18 atoms, 36 k-points, 2 steps) to 32 s (36 atoms, 24 k-points, 5 steps) on 16 vCPUs (Intel Xeon), summing to 63 s.", "r²SCAN single point with band energies, 3 runs (36 atoms, 72 k-points, spin-polarised): from 76 s (bands at 23 k-points) to 2.2 min (bands at 70 k-points) on 16 vCPUs (Intel Xeon), summing to 4.8 min.", "Together these used 2.6 vCPU-hours."]}}